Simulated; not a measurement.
{"formula": "Ca2MnRuO6", "space_group": "C2/m", "property": "magnetic ground state among collinear orders", "method": {"name": "r²SCAN+U (U = 1.7 eV on Mn)", "program": "dft", "known_error": "On oxides and halides with a U in our tests, it told rightly whether a magnet has a net moment or is an antiferromagnet in 158 of 184, missed measured ordered moments by 0.3 μB on average, and gave an order to 10 of 11 that really have none. Its competing phases and elements may have used any of our builds. Put on one zero, their energies agreed within 0.13 meV per atom in nine of ten, but about one magnetic run in fifty ended in another state."}, "notes": ["The moments are spins alone, and a site's is that within a sphere whose radius is about 0.4 of its atom's shortest bond. That holds only a third to three quarters of a 4d or 5d ion's spin.", "A label such as O1 counts that element's sites, in the structure's order.", "The polarisation is averaged over about 0.1 eV."], "caution": "Some of these results are doubtful; see the notes after them.", "structure": {"cell": {"a": 9.511, "b": 5.342, "c": 5.369, "beta": 123.77}, "sites": [["Ca", "4i", 0.2514, 0, 0.7698], ["Mn", "2a", 0, 0, 0], ["Ru", "2d", 0, 0.5, 0.5], ["O", "4i", 0.2639, 0, 0.3588], ["O", "8j", 0.0529, 0.2474, 0.8048]], "relaxed_in": "r²SCAN+U (U = 1.7 eV on Mn)", "starting_structure": "a calculated one from the Alexandria database"}, "values": {"magnetic_order": "ferrimagnetic", "kind_of_order_is_decided_in_this_method": true, "net_moment_μB_per_formula_unit": 1.0, "magnetisation_T": 0.1, "site_moments_μB": {"Mn": 3.24, "Ru": -1.45, "O1": -0.15, "O2": -0.1}, "spin_polarisation_at_fermi_level_percent": 100, "whole_band_gap_of_the_insulating_spin_eV": 2.07, "list_of_orders": [{"order": "the ground state's order (spins opposed in all of the Mn–Ru pairs at 3.79 Å, all at 4.01 Å and none of the Mn–Mn pairs at 5.35 Å)", "energy_meV_per_magnetic_atom": -80}, {"order": "spins opposed in half of the Mn–Ru pairs at 3.79 Å, all at 4.01 Å and all of the Mn–Mn pairs at 5.35 Å", "energy_meV_per_magnetic_atom": -67}, {"order": "spins opposed in all of the Mn–Ru pairs at 3.79 Å, none at 4.01 Å and none of the Mn–Mn pairs at 5.35 Å", "energy_meV_per_magnetic_atom": -60}, {"order": "parallel spins", "energy_meV_per_magnetic_atom": 0}]}, "ground_state": {"method": "r²SCAN+U", "program": "dft", "energy_above_hull_meV_per_atom": 24}, "notes_on_the_results": {"notes": ["By their coarse meshes of k-points, the list's energies can be several meV off.", "The crystal lies 24 meV per atom above another structure of this formula, one from the Materials Project in space group P2_1/c.", "Spins are opposed in all of the Mn–Ru pairs at 3.79 Å and in all at 3.95 Å. The pairs that O bridges at over 140° are Mn–O–Ru at 3.79 Å (155°) and 3.95 Å (151°), all opposed.", "This is the lowest state found from nine collinear starts. The list's distances and energies, per Mn or Ru atom, are from rougher runs with fewer k-points, on the structure relaxed from parallel spins. With the two compared states relaxed and with the full k-points, this state lies 88 meV per Mn or Ru atom below parallel spins. The list leaves out further states, from −53 up.", "The electrons with a U may settle in several states, and this is the lowest that a search found in this cell.", "It is a half-metal, with its gap in the minority spin.", "The crystal comes out as a metal with its U, which suits insulators: a U favours moments, and an order of charges or orbitals that would open a gap can be missed.", "The ground state leaves out spin–orbit coupling, which is strong on Ru, and can change or remove the moments, and with them the order and any gap."]}}